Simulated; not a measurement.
{"formula": "RbLiNpCl5", "space_group": "C2/c", "property": "effective masses", "method": {"name": "r²SCAN+rVV10 without spin–orbit coupling or phonons, as the bare bands' conductivity masses, averaged over each edge's carriers at 300 K", "program": "The DFT code and BoltzTraP2 26.3.1"}, "notes": ["A carrier's mass is the harmonic mean over directions.", "The distance to the next band is the least at one k-point, among the states within 0.1 eV of the edge.", "The moments are held in their order, which a real crystal may have lost at 300 K. Another order, even of nearly the same energy, can halve or double a heavy mass.", "Values are capped at 50 mₑ. A heavier mass is only rough, and the interpolation's noise can make it far too light.", "In reality an actinide's 5f bands are much changed by spin–orbit coupling and by correlation, which are left out, so the figures for any edge that is made of them are only a rough guide.", "The remaining notes are on the crystal's structure and ground state.", "A partly filled 5f shell has several states in r²SCAN, and a calculation can end in one that is up to 0.1 eV per atom above the lowest, with another gap and another ranking of the magnetic orders.", "The ground state's moments on neptunium are the spins alone, without the orbital moments that spin–orbit coupling brings. The real moments on neptunium, and their order, may be quite different, or they may vanish.", "r²SCAN puts the filled 5f levels of neptunium too high and the empty ones too low, so the real gap may be much wider than r²SCAN's, as it was by 1.5 to 2 eV in our tests of three dioxides.", "With spin–orbit coupling a gap in r²SCAN+rVV10 is usually too narrow, so it needn't be nearer the real one than the gap without.", "r²SCAN+rVV10 can choose the wrong magnetic order, or give one to a crystal that really has none."], "caution": "Some of these results are doubtful; see the notes after them.", "values": {"electron_mass_mₑ": "over 50", "electron_masses_by_direction_mₑ": {"at 3° from c": "over 50", "along b": "over 50", "at 3° from the normal to the bc plane": "over 50"}, "electron_density_of_states_mass_mₑ": 26, "effective_density_of_conduction_states_at_300_K_per_cm3": 3.4e+21, "distance_to_the_next_conduction_band_of_its_spin_eV": 0.0, "hole_mass_mₑ": "over 50", "hole_masses_by_direction_mₑ": {"at 16° from [101]": "over 50", "along b": "over 50", "at 9° from [10−1]": "over 50"}, "hole_density_of_states_mass_mₑ": 26, "effective_density_of_valence_states_at_300_K_per_cm3": 3.2e+21, "distance_to_the_next_valence_band_of_its_spin_eV": 0.0}, "structure": {"cell": {"a": 8.673, "b": 12.204, "c": 9.821, "beta": 110.14}, "sites": [["Rb", "4e", 0, 0.3601, 0.25], ["Li", "4e", 0, 0.6876, 0.25], ["Np", "4a", 0, 0, 0], ["Cl", "4e", 0, 0.098, 0.25], ["Cl", "8f", 0.1157, 0.2001, 0.6163], ["Cl", "8f", 0.1841, 0.4255, 0.9376]], "relaxed_in": "r²SCAN+rVV10", "starting_structure": "a calculated one from the Alexandria database"}, "ground_state": {"method": "r²SCAN+rVV10", "program": "dft", "energy_above_hull_meV_per_atom": 82, "magnetic_order": "antiferromagnetic"}, "notes_on_the_results": {"notes": ["Electrons: 1200 mₑ at 3° from c, 5200 along b and 6300 at 3° from the normal to the bc plane, with a harmonic mean of 2500. Their density-of-states mass, with all bands and valleys, is 26.3 mₑ. At the edge's own wavevector, the next band of its spin lies 0.01 eV higher. Among the states within 0.1 eV of the edge, that vertical distance falls to zero.", "Holes: 810 mₑ at 16° from [101], 870 along b and 1500 at 9° from [10−1], with a harmonic mean of 990. Their density-of-states mass, with all bands and valleys, is 25.5 mₑ. At the edge's own wavevector, the next band of its spin lies 0.01 eV lower. Among the states within 0.1 eV of the edge, that vertical distance falls to zero.", "The gap of these bands, 1.92 eV, is well under HSE06's, 3.86, so their edges may be other states than the real ones, or have other shapes.", "The magnetic cell is twice as large as the crystal's primitive cell. That folds the bands, so the next band can be the same one, brought from another wavevector.", "A check of the slopes at some points suggests that the interpolation makes the holes about 10% too heavy."], "on_the_method": {"known_error": "We have no test on magnets or on bands as narrow as its electrons' and holes', whose masses depend strongly on the functional, and whose real carriers often hop as small polarons."}}, "run_times": {"this_property": ["r²SCAN+rVV10 single point with band energies, 5 runs (32 atoms, 48 k-points, spin-polarised): from 15 min (bands at 1 k-point) to 28 min (bands at 320 k-points) on 16 vCPUs (Intel Xeon), summing to 1.9 h.", "BoltzTraP2, band interpolation and Boltzmann transport (32 atoms, 28 bands, 22 irreducible k-points): 3 s on 4 vCPUs (AMD EPYC).", "Together these used 31 vCPU-hours."]}}